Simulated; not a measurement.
{"formula": "Sr2Pd3Sn4Bi", "space_group": "P-4m2", "property": "electric field gradients and quadrupole couplings", "method": {"name": "r²SCAN", "program": "our DFT code", "known_error": "In our tests on 74 crystals, 83 quadrupole couplings of various elements lay typically 10% from the measured ones, and within 25% four times in five, though small ones can be far off."}, "notes": ["The gradients are for atoms at rest. Vzz is the tensor's principal value of largest size. A coupling is the size of eQVzz/h, for the isotope's tabulated quadrupole moment Q (Stone, IAEA, INDC(NDS)-0833, 2021, and for Bi arXiv:2503.19488). A site's number counts its element's sites in the structure's order. The gradients are calculated with harder PAW data than usual, which can change the gradients at elements other than Bi by about a tenth.", "Spin–orbit coupling is left out, which can move the gradients at and beside Sn and Bi. In our tests it moved some heavy elements' by next to nothing, and Bi's in Bi₂Se₃ by over half."], "caution": "Some of these results are doubtful; see the notes after them.", "values": {"sites": {"Sr": {"Vzz_1e21_V_per_m2": 3.26, "asymmetry": 0.62, "isotope": "87Sr", "quadrupole_coupling_size_MHz": 24.1, "highest_NQR_line_MHz": 3.88}, "Pd1": {"Vzz_1e21_V_per_m2": -3.72, "asymmetry": 0.0, "isotope": "105Pd", "quadrupole_coupling_size_MHz": 59.3, "highest_NQR_line_MHz": 17.8}, "Pd2": {"Vzz_1e21_V_per_m2": 1.47, "asymmetry": 0.47, "isotope": "105Pd", "quadrupole_coupling_size_MHz": 23.4, "highest_NQR_line_MHz": 6.77}, "Sn1": {"Vzz_1e21_V_per_m2": -12.5, "asymmetry": 0.0}, "Sn2": {"Vzz_1e21_V_per_m2": -14.6, "asymmetry": 0.0}, "Sn3": {"Vzz_1e21_V_per_m2": 16.2, "asymmetry": 0.1}, "Bi": {"Vzz_1e21_V_per_m2": -33.1, "asymmetry": 0.0, "Vzz_axis": "along c", "isotope": "209Bi", "quadrupole_coupling_size_MHz": 338, "highest_NQR_line_MHz": 56.3}}}, "structure": {"cell": {"a": 4.642, "c": 11.7}, "sites": [["Sr", "2g", 0, 0.5, 0.265], ["Pd", "1a", 0, 0, 0], ["Pd", "2g", 0, 0.5, 0.621], ["Sn", "1c", 0.5, 0.5, 0.5], ["Sn", "1d", 0, 0, 0.5], ["Sn", "2g", 0, 0.5, 0.844], ["Bi", "1b", 0.5, 0.5, 0]], "relaxed_in": "r²SCAN", "starting_structure": "a calculated one from the Alexandria database"}, "ground_state": {"method": "r²SCAN", "program": "our DFT code", "energy_above_hull_meV_per_atom": 112, "magnetic_order": "none"}, "notes_on_the_results": {"notes": ["By Löwdin's projections, Bi's p orbital along the axis of Vzz holds 1.09 electrons, and the two across it 1.01 each on average. These counts move charge from anions to cations, so they compare only between sites with like neighbours, and to about 0.03 electron. In our tests an imbalance of under 0.2 electron followed the gradient poorly.", "The gradient at Pd1 and Pd2 is what is left of large parts that cancel. In our repeats of gradients over 0.3 × 10²¹ V/m² that passed our other checks, our DFT code's and VASP's sizes differed by over a quarter at 3 of 36 sites of Pd and 12 of 55 of Pt.", "At Sr, Pd1, Pd2, Sn1, Sn2 and Sn3, a coarser mesh of k-points may change the gradient by up to a quarter, or by 0.04 × 10²¹ V/m² where it is small."]}, "run_times": {"this_property": ["Our DFT code, r²SCAN single point with electric field gradients, 2 runs (10 atoms, 800 eV cutoff): 87 s (768 k-points) and 2.7 min (1,568 k-points) on 16 vCPUs (Intel Xeon).", "Our DFT code, r²SCAN single point (10 atoms, 384 k-points): 99 s on 4 vCPUs (Intel Xeon).", "Together these used 73 vCPU-minutes."]}}